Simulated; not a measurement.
{"formula": "CuFeAlO4", "space_group": "P2_1", "property": "electric field gradients and quadrupole couplings", "method": {"name": "r²SCAN+U (U = 3 eV on Cu and 2.5 eV on Fe)", "program": "dft", "known_error": "In our tests on 74 crystals, none a known magnet or with a U, 83 quadrupole couplings lay typically 10% from the measured ones, but small ones can be far off, and in four salts with nearly degenerate d orbitals Fe's Mössbauer splittings were mostly 1.6 to 3 times too large."}, "notes": ["The gradients are for atoms at rest. Vzz is the tensor's principal value of largest size. A coupling is the size of eQVzz/h, for the isotope's tabulated quadrupole moment Q (Stone, IAEA, INDC(NDS)-0833, 2021). A site's number counts its element's sites in the structure's order.", "The gradients are those of the magnetic state, whose order, uneven filling of the orbitals or slight distortion can give a site a gradient or an asymmetry that the structure's symmetry forbids. Where it makes a site's atoms differ, the largest is given. An NQR line leaves out the hyperfine field of that order, which would split it.", "The remaining notes are on the crystal's structure and ground state.", "In our tests on ten oxides and oxychlorides of divalent Cu, the gap in r²SCAN with a U missed measured ones by 0.4 eV on average, and was from 1.0 too narrow to 0.4 too wide.", "r²SCAN+U can choose the wrong magnetic order, or give one to a crystal that really has none.", "Where Cu is beyond divalent, the gap and the moments can be false: r²SCAN with a U gave both to LaCuO₃, whose films are paramagnetic metals (Wang et al., arXiv:2504.07369, 2025).", "With a U, an order of the d orbitals can distort a crystal far more than it really does."], "caution": "Some of these results are doubtful; see the notes after them.", "values": {"sites": {"Cu1": {"Vzz_1e21_V_per_m2": -22.3, "asymmetry": 0.21, "Vzz_axis": "along b", "isotope": "63Cu", "quadrupole_coupling_size_MHz": 119, "highest_NQR_line_MHz": 59.9}, "Cu2": {"Vzz_1e21_V_per_m2": 22.7, "asymmetry": 0.02, "Vzz_axis": "towards a neighbouring O", "isotope": "63Cu", "quadrupole_coupling_size_MHz": 121, "highest_NQR_line_MHz": 60.5}, "Fe1": {"Vzz_1e21_V_per_m2": 2.15, "asymmetry": 0.97}, "Fe2": {"Vzz_1e21_V_per_m2": -3.54, "asymmetry": 0.43}, "Al1": {"Vzz_1e21_V_per_m2": 1.18, "asymmetry": 0.91, "isotope": "27Al", "quadrupole_coupling_size_MHz": 4.17, "highest_NQR_line_MHz": 1.12}, "Al2": {"Vzz_1e21_V_per_m2": 1.31, "asymmetry": 0.22, "isotope": "27Al", "quadrupole_coupling_size_MHz": 4.63, "highest_NQR_line_MHz": 1.38}, "O1": {"Vzz_1e21_V_per_m2": 3.4, "asymmetry": 0.45, "isotope": "17O", "quadrupole_coupling_size_MHz": 2.11, "highest_NQR_line_MHz": 0.609}, "O2": {"Vzz_1e21_V_per_m2": 4.24, "asymmetry": 0.96, "isotope": "17O", "quadrupole_coupling_size_MHz": 2.63, "highest_NQR_line_MHz": 0.7}, "O3": {"Vzz_1e21_V_per_m2": 3.7, "asymmetry": 0.5, "isotope": "17O", "quadrupole_coupling_size_MHz": 2.29, "highest_NQR_line_MHz": 0.659}, "O4": {"Vzz_1e21_V_per_m2": 3.09, "asymmetry": 0.63, "isotope": "17O", "quadrupole_coupling_size_MHz": 1.91, "highest_NQR_line_MHz": 0.538}, "O5": {"Vzz_1e21_V_per_m2": 3.03, "asymmetry": 0.53, "isotope": "17O", "quadrupole_coupling_size_MHz": 1.88, "highest_NQR_line_MHz": 0.537}, "O6": {"Vzz_1e21_V_per_m2": 3.71, "asymmetry": 0.85, "isotope": "17O", "quadrupole_coupling_size_MHz": 2.29, "highest_NQR_line_MHz": 0.622}, "O7": {"Vzz_1e21_V_per_m2": 3.03, "asymmetry": 0.61, "isotope": "17O", "quadrupole_coupling_size_MHz": 1.88, "highest_NQR_line_MHz": 0.53}, "O8": {"Vzz_1e21_V_per_m2": 3.03, "asymmetry": 0.25, "isotope": "17O", "quadrupole_coupling_size_MHz": 1.88, "highest_NQR_line_MHz": 0.556}}}, "structure": {"cell": {"a": 5.736, "b": 8.401, "c": 5.776, "beta": 90.87}, "sites": [["Cu", "2a", 0.002, 0, 0.2526], ["Cu", "2a", 0.2479, 0.7442, 0.5013], ["Fe", "2a", 0.2481, 0.1211, 0.7526], ["Fe", "2a", 0.2586, 0.3762, 0.2438], ["Al", "2a", 0.2493, 0.7491, 0.0009], ["Al", "2a", 0.4975, 0.497, 0.7493], ["O", "2a", 0.0158, 0.7624, 0.7768], ["O", "2a", 0.0335, 0.7336, 0.2424], ["O", "2a", 0.2603, 0.4915, 0.5244], ["O", "2a", 0.2635, 0.5181, 0.9791], ["O", "2a", 0.2637, 0.9818, 0.0193], ["O", "2a", 0.2672, 0.0043, 0.4737], ["O", "2a", 0.4765, 0.7323, 0.7577], ["O", "2a", 0.4951, 0.767, 0.2247]], "relaxed_in": "r²SCAN+U (U = 3 eV on Cu and 2.5 eV on Fe)", "starting_structure": "a calculated one from the Open Quantum Materials Database"}, "ground_state": {"method": "r²SCAN+U", "program": "dft", "energy_above_hull_meV_per_atom": 40, "magnetic_order": "antiferromagnetic"}, "notes_on_the_results": {"notes": ["By Löwdin's projections, Cu1's d orbitals hold 9.28 electrons, and dxy + dx²−y² − (dxz + dyz)/2 − dz² is −0.65, with z along the axis of Vzz; Cu2's d orbitals hold 9.27 electrons, and dxy + dx²−y² − (dxz + dyz)/2 − dz² is +0.67, with z along the axis of Vzz. These counts move charge from anions to cations, so they compare only between sites with like neighbours, and to about 0.03 electron. A positive imbalance makes Vzz more positive, but uneven p orbitals, which aren't counted, often outweigh it.", "Where the asymmetry is near 1, Vzz's sign and axis say little.", "The remaining notes are on the crystal's structure and ground state.", "The crystal's relaxation began in space group P4_122 with 28 atoms in the primitive cell, and didn't keep that symmetry.", "The electrons with a U may settle in several states, and this is the lowest that a search found in this cell."]}, "run_times": {"this_property": ["r²SCAN+U single point with electric field gradients (56 atoms, 96 k-points, spin-polarised): 6.8 min on 16 vCPUs (AMD EPYC).", "r²SCAN+U single point (56 atoms, 96 k-points, spin-polarised): 7.3 min on 16 vCPUs (AMD EPYC).", "Together these used 3.8 vCPU-hours."]}}